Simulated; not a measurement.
{"formula": "CuWO4", "space_group": "P-1", "property": "surface energy and band edges", "of": {"face": "(0 0 1)", "termination": "half a plane of O, with WO2 at 1.56 Å beneath it as cut"}, "method": {"name": "r²SCAN on a slab, with HSE06 for the band edges that are marked so", "program": "dft", "known_error": "Magnets with a gap are untested, and on ten faces of other crystals ionisation energies were on average 0.8 eV too low in r²SCAN and 0.4 eV off in HSE06, and up to 1.7 and 1.1 too low."}, "notes": ["The slab was started in the crystal's magnetic order, and no other was tried at the face.", "The band edges are the crystal's own, and leave out the face's states in the gap.", "The moments are sizes, for each element's outermost atoms, however deep those lie. Each is within a sphere whose radius is about 0.4 of its atom's shortest bond, so a change in that bond at the face changes the value by that alone.", "The cut leaves half of one plane on each side, and a face that ends in a whole plane can have very different values.", "The cut breaks 7.2 Cu–O (1.91 Å) bonds per nm², for the two new faces together.", "The slab's atoms weren't shaken in DFT, so any distortion that orders the orbitals at the face may have been missed. In our tests with a U on six faces whose ions have a choice of orbitals, shaking lowered two surface energies, by 12 and 23%.", "The slab is bare and stoichiometric. A learned potential (PET-OMat) chose its cut and starting positions, from which r²SCAN relaxed it, with its middle held. A reconstruction may have been missed.", "The values leave out spin–orbit coupling.", "The remaining notes are on the crystal's structure and ground state.", "A crystal with this formula and space group has been made, but this one began from another, predicted structure, and needn't have the same arrangement of atoms.", "r²SCAN can choose the wrong magnetic order, or give one to a crystal that really has none."], "caution": "The crystal's structure or ground state is in some doubt; see the notes after the results.", "values": {"surface_energy_J_per_m2": 0.55, "ionisation_energy_eV": 7.89, "electron_affinity_eV": 6.41, "ionisation_energy_hse06_eV": 9.04, "electron_affinity_hse06_eV": 5.35, "gap_at_face_eV": 0.96, "empty_surface_states_below_conduction_bottom_eV": 0.51, "tensile_surface_stress_averaged_over_directions_N_per_m": 1.1, "outer_atoms_move_out_from_slab_middle_A": {"O": -0.01}, "moment_within_spheres_of_topmost_atoms_μB": {"Cu": 0.62}, "their_moment_within_spheres_in_the_crystal_μB": {"Cu": 0.66}}, "structure": {"cell": {"a": 5.166, "b": 5.401, "c": 5.785, "alpha": 113.82, "beta": 91.98, "gamma": 97.29}, "sites": [["Cu", "2i", 0.2365, 0.0452, 0.1507], ["W", "2i", 0.2403, 0.4574, 0.8057], ["O", "2i", 0.086, 0.7248, 0.2054], ["O", "2i", 0.1637, 0.774, 0.7983], ["O", "2i", 0.3282, 0.2667, 0.5035], ["O", "2i", 0.3986, 0.3105, 0.0307]], "relaxed_in": "r²SCAN", "starting_structure": "a calculated one from the Open Quantum Materials Database", "slab": {"atoms": 96, "thickness_A": 21.1, "surface_cell": {"a": 5.17, "b": 10.8, "gamma": 97.3}}}, "ground_state": {"method": "r²SCAN", "program": "dft", "energy_above_hull_meV_per_atom": 46, "magnetic_order": "antiferromagnetic"}, "notes_on_the_results": {"notes": ["The remaining notes are on the crystal's structure and ground state.", "Another structure of this formula, a measured one (COD 2101692) in space group P-1 too but with its atoms arranged differently, lies 41 meV per atom below the crystal.", "Without a U, the gap in r²SCAN of a compound with moments on an open d shell can be several times too narrow."]}, "run_times": {"this_property": ["The learned potential PET-OMat, first guess at the structure, which DFT may not use (24 atoms): 8 s on 4 vCPUs (AMD EPYC).", "The learned potential PET-OMat, screening and relaxations of candidate slabs, 4 runs: from 2.3 min (at most 96 atoms, 1 face) to 14 min (at most 96 atoms, 13 faces) on 16 vCPUs (AMD EPYC), summing to 27 min.", "r²SCAN relaxation in a fixed cell, 6 runs (spin-polarised, cell with vacuum): from 79 s (96 atoms, 6 k-points, 4 steps) to 2.7 min (120 atoms, 10 k-points, 4 steps) on 16 vCPUs (AMD EPYC), summing to 11 min.", "r²SCAN single point, 13 runs (spin-polarised): from 11 s (24 atoms, 60 k-points) to 3.7 min (120 atoms, 18 k-points, cell with vacuum) on 16 vCPUs (AMD EPYC), summing to 15 min.", "r²SCAN single point with band energies, 4 runs (spin-polarised): from 9 s (24 atoms, 32 k-points, bands at 1 k-point) to 5.5 min (120 atoms, 18 k-points, bands at 22 k-points, cell with vacuum) on 16 vCPUs (AMD EPYC), summing to 13 min.", "HSE06 single point with band energies (24 atoms, 32 k-points, bands at 4 k-points, spin-polarised): 53 s on 16 vCPUs (AMD EPYC).", "HSE06 single point, 3 runs (72 atoms, spin-polarised, cell with vacuum): from 5.9 min (6 k-points) to 12 min (8 k-points) on 16 vCPUs (AMD EPYC), summing to 29 min.", "Together these used 26 vCPU-hours.", "These runs were for 3 cuts of its faces together."]}}